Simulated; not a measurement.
{"formula": "Ac4ThP5", "space_group": "I4/m", "property": "optical response and colour of a metal", "method": {"name": "r²SCAN+rVV10", "program": "dft", "known_error": "In our tests on 21 metals, its reflectance near 633 nm missed the measured one by 4 percentage points in the median, but by 19 to 28 in copper, TiN and AuAl₂, and in an earlier test by 38 in VN."}, "notes": ["The spectrum is that of independent particles, without local fields or spin–orbit coupling. The free electrons' damping isn't calculated, but taken as 0.1 eV. The transitions between bands are smeared by 0.1 eV, and their lifetimes, which would smooth peaks and dips, are left out.", "A reflectance is a flat surface's at normal incidence, and the colour is that of its mirror reflection in daylight. They and ε are means over polarisations. The film is free-standing and has that mean ε, and the sunlight is AM1.5G. The sphere is far smaller than the wavelength, and a value for a range is a mean over photon energy. The dip is the lowest clear local minimum from 390 to 750 nm, and its place is only rough.", "The lowest plasmon is taken as the first energy at which ε₁ rises through zero with an ε₂ under 2, or under 5 if that zero is sharp. The strongest peak of energy loss can lie far higher."], "structure": {"cell": {"a": 9.781, "c": 6.188}, "sites": [["Ac", "8h", 0.1998, 0.402, 0], ["Th", "2a", 0, 0, 0], ["P", "2b", 0, 0, 0.5], ["P", "8h", 0.0954, 0.7136, 0]], "relaxed_in": "r²SCAN+rVV10", "starting_structure": "a calculated one from the Alexandria database"}, "values": {"unscreened_plasma_energy_of_free_electrons_eV": 2.81, "least_unscreened_plasma_energy_over_polarisations_eV": 2.75, "polarisation_of_plasmon_and_onset": "none, as they are those of the mean ε", "lowest_plasmon_eV": 0.96, "interband_onset_eV": null, "width_of_clear_window_above_plasmon_eV": 0.44, "reflectance_percent": {"450 nm": 29, "550 nm": 32, "633 nm": 31, "650 nm": 31}, "permittivity_at_633_nm": {"ε1": 9.3, "ε2": 6.3}, "dip_in_reflectance": {"wavelength_nm": 410, "reflectance_percent": 27}, "interband_ε2": {"0.5 eV": 3.4, "0.75 eV": 1.0, "1 eV": 0.61, "1.25 eV": 0.38, "1.5 eV": 2.1, "2 eV": 6.3, "3 eV": 5.6, "5 eV": 9.1}, "colour_CIELAB": {"L*": 63, "a*": -1, "b*": 4, "C*": 4}, "sunlight_absorbed_by_an_opaque_piece_percent": 68, "daylight_through_a_10_nm_film_percent": 48, "width_of_hyperbolic_range_eV": 0.0, "absorption_of_a_small_sphere_in_water_um2_per_um3": {"400 to 700 nm": 10, "700 to 1350 nm": 3.5}, "mean_interband_ε2_from_800_to_2500_nm": 1.1}, "ground_state": {"method": "r²SCAN+rVV10", "program": "dft", "energy_above_hull_meV_per_atom": 9, "magnetic_order": "none"}, "notes_on_the_results": {"notes": ["The free electrons' plasma energy is 2.81 eV (2.7 across c and 2.9 along c). With the transitions between bands, the lowest plasmon lies at 0.96 eV, where the mean ε₁ rises through zero and ε₂, with the free electrons' part, is 1.6. By axis, the lowest plasmons are: 0.97 eV across c and 0.94 eV along c.", "Up to 8 eV, the mean ε₂ of the transitions between bands has local peaks of 7.3 at 2.3 eV and 9.9 at 3.9 eV. It is already over 1 at 0.3 eV, the lowest energy that is looked at, so no onset is given. But it falls under 1 higher up. Counting only energies below 5 eV, it stays there longest from 0.76 eV, and that stretch ends at 1.40 eV. It stays under 1 from the plasmon up to 1.40 eV, which is a clear window of 0.44 eV.", "Between 0.5 and 5 eV, a small sphere of it in water absorbs with its most prominent peak at 0.84 eV, where its cross-section for each volume is 40 μm² per μm³ and ε is −2.7 + 1.9i for the polarisation that absorbs most. The sphere's plasmon needs ε₁ near −3.5 and a small ε₂.", "From 6.12 eV to 6.28 eV, ε₁ is negative for one polarisation and positive for another. But to count as hyperbolic it has to be larger in size than ε₂ in both, and no such range is 0.05 eV wide. Within that stretch it comes nearest at 6.15 eV, where ε is −0.31 + 9.2i across c and 0.28 + 9.0i along c."]}, "run_times": {"this_property": ["r²SCAN+rVV10 single point with independent-particle optics (10 atoms, 256 k-points, 141 empty bands, k·p interpolation between the k-points): 24 min on 16 vCPUs (Intel Xeon)."]}}